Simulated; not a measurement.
{"formula": "SrTiO3", "space_group": "Pm-3m", "property": "a dopant's or impurity's charge states, levels and formation energy", "of": {"defect": "Li on Ti's site"}, "series": ["Guests on Ti's site in SrTiO3 (Pm-3m)", "Li on Ti's site in different crystals"], "results": {"r²SCAN": {"method": {"name": "r²SCAN supercell at one k-point, searched from several starting structures in PBEsol, corrected for its size, and set against HSE06's band edges, with the energies of the states that are stable or nearly so from a larger supercell of 130 atoms", "program": "VASP 6.6.1 for the supercells and the alignment of the band edges, and our DFT code for the host's permittivities, gap in HSE06 and competing phases, with our own scripts for the search, the relaxations and the size correction", "known_error": "As it's run here, against 16 measured levels of s and p elements on a site (12 in Si or Ge), this method was 0.09 eV off on average, or 7% of the gap (34% at worst), where guessing mid-gap is 31% off. That passed our mark. It gave no value for 2 more. The tests of the method as it's run here weren't blind: the calculation, and our rules for which values count, were refined after results on those cases had been seen, though nothing was fitted to them. Formation energies were checked only for 8 interstitial 3d metals in Si, and were 0.43 eV (16%) from measured ones on average, and mostly too low.", "formation_energies": "They are VASP's, all raised by 0.06 eV, which is our DFT code's difference from it on single points at a charge of −3, each with its own elements. That is because VASP's PAW files here are lighter. At a charge of +1 the shifted energy still lies about 0.15 eV above our DFT code's."}, "values": {"host_band_gap_in_HSE06_eV": 3.33, "stable_charges": null, "transition_levels": [{"charges": "+1/0", "above_valence_band_eV": 0.58, "below_conduction_band_eV": 2.75}, {"charges": "0/-1", "above_valence_band_eV": null, "below_conduction_band_eV": null}, {"charges": "-1/-3", "above_valence_band_eV": null, "below_conduction_band_eV": null}], "formation_energy_with_fermi_level_at_valence_band_top_eV": {"+1": 2.84, "0": 3.42, "-1": null, "-3": 5.66}, "formation_energy_with_fermi_level_in_mid_gap_eV": 0.66, "growth_for_these_energies": {"favours_the_defect": "most", "chemical_potentials_from_elements_at_0_K_eV": {"Li": -2.54, "Ti": -8.87}, "in_equilibrium_with": ["O₂ gas at 1000 K and 1 bar", "solid Li₂TiO₃ from the Materials Project", "solid Sr₄Ti₃O₁₀ from the Materials Project"]}, "unpaired_electrons": {"+1": 0, "0": 1, "-1": 0, "-3": 0}}, "bader_charges": {"method": "Bader's partition of r²SCAN's density in our DFT code, on VASP's structures and spins, in units of e. They are usually much smaller than formal charges.", "by_the_cell's_charge": {"+1": {"guest": 0.89, "atom_that_it_replaces": 2.34, "nearest_neighbours": [{"element": "O", "count": 5, "mean_charge": -1.08, "in_the_perfect_crystal": -1.32}]}, "0": {"guest": 0.89, "atom_that_it_replaces": 2.34, "nearest_neighbours": [{"element": "O", "count": 6, "mean_charge": -1.02, "in_the_perfect_crystal": -1.32}]}, "−3": {"guest": 0.9, "atom_that_it_replaces": 2.34, "nearest_neighbours": [{"element": "O", "count": 6, "mean_charge": -1.31, "in_the_perfect_crystal": -1.32}]}}}, "second_code": {"method": "Our DFT code repeated the stable states in r²SCAN as single points on VASP's structures and spins, with its own PAW files and its own energies of the elements. It then searched each for a lower electronic state, with the spin free and the atoms held. The structures, the band edges, any change in a larger supercell and any hydrogen-like estimate are taken from the first calculation, so those aren't checked.", "levels_above_valence_band": {"(+1/0)": {"VASP_eV": 0.58, "dft_eV": 0.62, "difference_as_percent_of_the_gap": 1.3}}, "formation_energy_from_the_elements_in_mid_gap": {"VASP_eV": 6.94, "dft_eV": 7.0, "difference_as_percent": 0.8}, "search_by_charge": {"+1": "It found no state more than 0.05 eV lower.", "0": "It found no state more than 0.05 eV lower.", "−3": "It found no state more than 0.05 eV lower."}}}, "HSE06": {"method": {"name": "HSE06 supercell at one k-point, with the atoms relaxed from where r²SCAN left them after a search in PBEsol, and corrected for its size, with r²SCAN's changes of energy in a larger supercell of 130 atoms", "program": "Our DFT code, after the semilocal runs in VASP 6.6.1, with our own scripts for the search, the relaxations and the size correction", "known_error": "As it's run here, against 18 measured levels of s and p elements on a site (13 in Si or Ge), this method was 0.08 eV off on average, or 9% of the gap (36% at worst), and mostly too high, where guessing mid-gap is 32% off. That passed our mark. The tests of the method as it's run here weren't blind: the calculation, and our rules for which values count, were refined after results on those cases had been seen, though nothing was fitted to them."}, "values": {"host_band_gap_eV": 3.33, "stable_charges": null, "transition_levels": [{"charges": "+1/0", "above_valence_band_eV": 0.81, "below_conduction_band_eV": 2.52}, {"charges": "0/-3", "above_valence_band_eV": null, "below_conduction_band_eV": null}]}}, "DD-RSH-CAM": {"method": {"name": "DD-RSH-CAM supercell at one k-point, with the atoms relaxed from where r²SCAN left them after a search in PBEsol, and from its own state with a further hole, and corrected for its size, with r²SCAN's changes of energy in a larger supercell of 130 atoms", "program": "Our DFT code, after the semilocal runs in VASP 6.6.1, with our own scripts for the search, the relaxations and the size correction", "known_error": "As it's run here, against 16 measured levels of s and p elements on a site (13 in Si or Ge), this method was 0.10 eV off on average, or 10% of the gap (42% at worst), and mostly too high, where guessing mid-gap is 31% off. That passed our mark. It gave no value for 2 more. The tests of the method as it's run here weren't blind: the calculation, and our rules for which values count, were refined after results on those cases had been seen, though nothing was fitted to them."}, "values": {"host_band_gap_eV": 4.27, "stable_charges": null, "transition_levels": [{"charges": "+1/0", "above_valence_band_eV": 1.33, "below_conduction_band_eV": 2.94}, {"charges": "0/-3", "above_valence_band_eV": null, "below_conduction_band_eV": null}]}}}, "agreement": "This defect has no settled list of stable charges in r²SCAN, HSE06 or DD-RSH-CAM, so the functionals aren't compared on those, or on whether it has donor or acceptor levels. The one level that can be compared is (+1/0): r²SCAN, HSE06 and DD-RSH-CAM put it 17%, 24% and 31% of the way up their gaps, and differ by 14% of the gap. Levels that aren't settled in r²SCAN, HSE06 and DD-RSH-CAM are left out of this comparison, and may differ more. These results aren't independent: the hybrids start from r²SCAN's structures and spins, from each other's, or from their own with a further hole, and try no other charge, and r²SCAN takes HSE06's band edges.", "formation_energy_from_the_elements_in_mid_gap": {"about": "The guest comes from its element at 0 K, and any atom that it replaces returns to its own, so no compound limits their chemical potentials. The Fermi level is in the middle of HSE06's gap, and each method has its own lowest charge there. The elements have r²SCAN's structures and magnetic orders in each method, but for weak moments and moves worth under 0.05 eV, and any change that r²SCAN found in a larger supercell is added in each, unless the notes on HSE06 say otherwise. Unless it's noted otherwise, the r²SCAN and rev-vdW-DF2 values are VASP's, shifted by our DFT code's difference from it on single points in r²SCAN. The HSE06 value comes from the same code and supercells as its levels, with no dispersion forces. The rev-vdW-DF2 value comes from single points in VASP on r²SCAN's structures and spins, at each charge within 0.5 eV of the lowest in r²SCAN. HSE06's and rev-vdW-DF2's formation energies haven't been checked against measurements. HSE06's value rests on elemental Ti, and a hybrid is poorly suited to a metal with partly filled d bands.", "r²SCAN": {"program": "VASP, shifted towards our DFT code", "charge": -3, "energy_eV": 7.0}, "HSE06": {"program": "our DFT code", "charge": -3, "energy_eV": 6.97, "by_charge_with_fermi_level_at_valence_band_top_eV": {"−3": 11.96}}, "rev-vdW-DF2": {"program": "VASP, shifted towards our DFT code", "charge": -3, "energy_eV": 6.36}, "agreement": {"on_the_sign": "they agree", "spread_eV": 0.64, "spread_as_percent_of_the_mean_size": 9}}, "explaining_quantities": {"about": "These are for the first supercell, and the charges that came out stable, except those whose energy is only an estimate. Each functional relaxes from the last one's structure, and stops once it's predicted to gain under 8 meV more (16 in r²SCAN, after its first step), so distances may be a few hundredths of an Å off its own minimum, or still the last one's. One k-point can split bonds that should be equal, by as much as 6% for a soft centre in a narrow gap, and so a splitting of that size doesn't show a real distortion. A guest's move off its site may be false too. Orbitals are Kohn–Sham ones at the supercell's one k-point, which misses the band edges, and count from that functional's own valence-band top with no correction for the cell's charge, so they aren't transition levels. The nearest atoms needn't all be bonded.", "host_band_edges_on_r²SCAN's_structure_with_the_mean_potentials_aligned": {"r²SCAN": {"valence_band_top_eV": 0.0, "conduction_band_bottom_eV": 2.24}, "HSE06": {"valence_band_top_eV": -0.7, "conduction_band_bottom_eV": 2.63}}, "r²SCAN": {"moments_and_shares": "within VASP's atomic spheres", "nearest_atoms_of_the_replaced_atom_Å": {"O": [1.95, 1.95, 1.95, 1.95, 1.95, 1.95]}, "by_charge": {"+1": {"is_settled": false, "nearest_atoms_Å": {"O": [1.82, 1.87, 1.88, 1.91, 2.16, 2.84]}, "guest_off_its_site_Å": 0.34, "largest_move_of_a_host_atom_Å": 1.32, "the_cell's_moment_μB": 0, "highest_filled_orbital": {"eV": 0.12, "percent_on_the_guest": 0}, "lowest_empty_orbital": {"eV": 2.83, "percent_on_the_guest": 0}}, "0": {"is_settled": false, "nearest_atoms_Å": {"O": [1.84, 1.86, 1.86, 2.05, 2.08, 2.15]}, "guest_off_its_site_Å": 0.34, "largest_move_of_a_host_atom_Å": 1.43, "the_cell's_moment_μB": 1, "moment_on_the_guest_μB": 0.0, "highest_filled_orbital": {"eV": -0.18, "percent_on_the_guest": 0}, "lowest_empty_orbital": {"eV": 0.58, "percent_on_the_guest": 0}}, "-3": {"is_settled": false, "nearest_atoms_Å": {"O": [2.05, 2.06, 2.06, 2.06, 2.08, 2.09]}, "guest_off_its_site_Å": 0.0, "largest_move_of_a_host_atom_Å": 0.29, "the_cell's_moment_μB": 0, "highest_filled_orbital": {"eV": -0.35, "percent_on_the_guest": 0}, "lowest_empty_orbital": {"eV": 2.83, "percent_on_the_guest": 0}}}}, "HSE06": {"moments_and_shares": "Hirshfeld's and Voronoi's, in our DFT code", "nearest_atoms_of_the_replaced_atom_Å": {"O": [1.95, 1.95, 1.95, 1.95, 1.95, 1.95]}, "by_charge": {"+1": {"is_settled": false, "nearest_atoms_Å": {"O": [1.81, 1.88, 1.89, 1.91, 2.17], "Sr": [2.9]}, "guest_off_its_site_Å": 0.35, "largest_move_of_a_host_atom_Å": 1.37, "the_cell's_moment_μB": 0, "highest_filled_orbital": {"eV": 0.16, "percent_on_the_guest": 0}, "lowest_empty_orbital": {"eV": 4.04, "percent_on_the_guest": 0}}, "0": {"is_settled": false, "nearest_atoms_Å": {"O": [1.84, 1.86, 1.89, 2.08, 2.11, 2.16]}, "guest_off_its_site_Å": 0.35, "largest_move_of_a_host_atom_Å": 1.47, "the_cell's_moment_μB": 1, "moment_on_the_guest_μB": 0.01, "highest_filled_orbital": {"eV": -0.2, "percent_on_the_guest": 0}, "lowest_empty_orbital": {"eV": 2.03, "percent_on_the_guest": 0}}, "-3": {"is_settled": false, "nearest_atoms_Å": {"O": [2.06, 2.07, 2.07, 2.07, 2.09, 2.1]}, "guest_off_its_site_Å": 0.01, "largest_move_of_a_host_atom_Å": 0.27, "the_cell's_moment_μB": 0, "highest_filled_orbital": {"eV": -0.38, "percent_on_the_guest": 0}, "lowest_empty_orbital": {"eV": 4.0, "percent_on_the_guest": 0}}}}, "DD-RSH-CAM": {"moments_and_shares": "Hirshfeld's and Voronoi's, in our DFT code", "nearest_atoms_of_the_replaced_atom_Å": {"O": [1.95, 1.95, 1.95, 1.95, 1.95, 1.95]}, "by_charge": {"+1": {"is_settled": false, "nearest_atoms_Å": {"O": [1.81, 1.89, 1.9, 1.91, 2.21], "Sr": [2.87]}, "guest_off_its_site_Å": 0.37, "largest_move_of_a_host_atom_Å": 1.43, "the_cell's_moment_μB": 0, "highest_filled_orbital": {"eV": 0.12, "percent_on_the_guest": 0}, "lowest_empty_orbital": {"eV": 5.0, "percent_on_the_guest": 0}}, "0": {"is_settled": false, "nearest_atoms_Å": {"O": [1.85, 1.86, 1.89, 2.1, 2.13, 2.2]}, "guest_off_its_site_Å": 0.37, "largest_move_of_a_host_atom_Å": 1.53, "the_cell's_moment_μB": 1, "moment_on_the_guest_μB": 0.0, "highest_filled_orbital": {"eV": -0.2, "percent_on_the_guest": 0}, "lowest_empty_orbital": {"eV": 3.27, "percent_on_the_guest": 0}}, "-3": {"is_settled": false, "nearest_atoms_Å": {"O": [2.08, 2.09, 2.09, 2.09, 2.11, 2.11]}, "guest_off_its_site_Å": 0.01, "largest_move_of_a_host_atom_Å": 0.25, "the_cell's_moment_μB": 0, "highest_filled_orbital": {"eV": -0.39, "percent_on_the_guest": 0}, "lowest_empty_orbital": {"eV": 4.95, "percent_on_the_guest": 0}}}}}, "structure": {"host": {"relaxed_in": "r²SCAN", "relaxed_by": "our DFT code", "cell": {"a": 3.907}, "sites": [["Sr", "1a", 0, 0, 0], ["Ti", "1b", 0.5, 0.5, 0.5], ["O", "3c", 0, 0.5, 0.5]], "starting_structure": "a measured one from the Crystallography Open Database"}, "defect_in_r²SCAN": {"supercell_vectors_Å": [[3.907, 7.813, 3.907], [3.907, 3.907, -7.813], [-3.907, 7.813, -3.907]], "the_16_nearest_atoms_from_the_guest_by_charge_Å": {"+1, not settled": [["O", -1.29, -1.21, 0.45], ["O", -0.43, 1.81, 0.09], ["O", 1.86, -0.07, 0.29], ["O", -0.12, -0.23, -1.9], ["O", -0.13, -2.14, 0.24], ["O", -0.16, 0.78, 2.72], ["Sr", 1.64, 1.65, -1.73], ["Sr", 1.66, -2.07, -1.67], ["Sr", -2.1, 1.71, -1.84], ["Sr", 1.92, 1.77, 2.09], ["Sr", -2.1, -2.18, -1.74], ["Sr", 1.79, -2.2, 2.11], ["Sr", -2.24, 1.84, 2.14], ["Ti", -0.24, 3.6, 0.19], ["Ti", 3.67, -0.2, 0.2], ["Ti", -0.23, -0.28, -3.69]], "0, not settled": [["O", -0.5, 1.77, 0.0], ["O", 1.86, -0.09, -0.07], ["O", -1.27, -1.36, -0.15], ["O", -0.19, -0.27, 2.02], ["O", -0.22, -0.2, -2.06], ["O", -0.18, -2.14, 0.02], ["Sr", 1.65, 1.63, 1.89], ["Sr", 1.67, 1.65, -2.0], ["Sr", 1.67, -2.12, -1.94], ["Sr", 1.73, -2.17, 1.91], ["Sr", -2.14, 1.71, 1.97], ["Sr", -2.12, 1.67, -2.05], ["Ti", -0.31, 3.56, -0.06], ["Ti", 3.65, -0.24, -0.05], ["Sr", -2.23, -2.3, 2.03], ["Ti", -0.25, -0.27, 3.82]], "-3, not settled": [["O", -0.03, -0.17, 2.04], ["O", 0.03, 0.17, -2.05], ["O", -2.05, -0.17, -0.01], ["O", 2.05, 0.17, 0.0], ["O", 0.16, -2.07, -0.16], ["O", -0.18, 2.07, 0.15], ["Sr", -1.9, -1.91, -1.88], ["Sr", -1.89, 1.91, -1.89], ["Sr", 1.9, -1.9, 1.89], ["Sr", -1.89, -1.92, 1.89], ["Sr", 1.92, 1.91, 1.9], ["Sr", 1.91, 1.93, -1.89], ["Sr", 1.92, -1.89, -1.92], ["Sr", -1.92, 1.89, 1.93], ["Ti", 0.01, -0.02, 3.85], ["Ti", -3.86, 0.0, 0.02]]}}}, "notes": {"on all the methods": ["The perfect crystal gains by a distortion that a defect or a carrier set off in another calculation, so it is probably unstable at 0 K. These numbers count from the undistorted form, and a state whose cell has taken up that distortion comes out too low.", "Charges from +1 to −3 were calculated, in a supercell of 60 atoms whose images lie 9.6 Å apart. There, at one mean-value k-point, away from Γ, VASP relaxed 79 defect structures with PBEsol, and then, with r²SCAN, the best at each charge that the defect held. A relaxation stops, often at its first step in the second functional, once it is predicted to gain under 4 meV more in the first or 8 meV in the second (16 after its first step), and that gain is counted. One that runs out of steps may have up to 50 meV left. The size correction (after Kumagai and Oba) uses a static permittivity taken as over 200. In our DFT code's perturbation theory with r²SCAN a polar vibration is imaginary, at 91i cm⁻¹, so the crystal has no static permittivity of its own, and that vibration is taken as real and very soft. Of the structures in PBEsol, 40 began from random distortions, at charges of +1, 0, −1 and −3, and 35 of these came to no usable end. Where PBEsol left other forms near the best there, the lowest few were relaxed in r²SCAN too. Last, at +1 and −1, 19 in PBEsol began with two of the host's O atoms joined, which led to a lower state at a charge of +1. That stage, with its finds carried to nearby charges, lowered the first supercell's own state by 0.79 eV at +1. Since the first supercell's size can decide between close structures, one more of them, at a charge of −3, was relaxed in r²SCAN in a larger one too. No clearly lower state came of that.", "This Li has no valence electron left to give once the defect's charge is −3, so at +1 the further holes are on the host's atoms.", "Only the nearest neighbours are listed, so longer bonds may be left out.", "Every value leaves out spin–orbit coupling, which in r²SCAN narrows the host's gap by 0.02 eV (1%).", "The host was relaxed with its symmetry kept. On a coarser k-mesh that both codes took, VASP's gap with the supercell's PAW files differs from our DFT code's in HSE06 by −0.077 eV (−2.3%), and in DD-RSH-CAM by −0.089 eV (−2.1%). The conduction-band bottom is set by our DFT code's gap, so depths below it from VASP's cells would change by as much against VASP's own.", "DD-RSH-CAM's share of exact exchange comes from the electronic permittivity in r²SCAN, and wasn't made self-consistent. Fitted to the screening in the random-phase approximation on r²SCAN's bands, its inverse range is 1.43 Å⁻¹.", "The search can still miss a lower structure. In 91 settled defects of a random sample, twelve further random starting structures at each charge that they held lowered the least energy at some Fermi level by over 0.1 eV in 11, in r²SCAN's first supercell. The median of those falls was 0.4 eV (17% of the gap), and the largest 1.9 eV. Counting unstable charges too, 27 of 424 states fell by over 0.1 eV. This record's values include no such further random structures.", "To scale any error here, 0.1 eV is 3% of this crystal's gap in HSE06. The tests and other runs of ours that the methods' notes cite mostly used earlier builds of the programs."], "on r²SCAN": ["Aligned by the mean electrostatic potential, HSE06's valence-band top lies 0.70 eV below r²SCAN's, and its conduction-band bottom 0.39 eV above r²SCAN's, whose gap is 2.24 eV with the supercell's settings. Unless it is said below, a deep level stays put while those edges move, so its depth changes by that edge's shift.", "With r²SCAN, VASP also relaxed the states that are stable or nearly so in a larger supercell, of 130 atoms whose images lie 12.4 Å apart, and corrected them likewise. That changed their energies by −0.07 eV at +1, −0.08 eV at 0, −0.06 eV at −1 and +0.13 eV at −3. The results include those changes, while the structures and the relaxation that follows a capture are the first cell's. Any other charge takes the change of the nearest one that was repeated. Counting from the valence-band top, the first cell alone gave (+1/0) at 0.59 eV; (0/−3) at 0.68 eV. Not all of that is settled. A still larger cell might move the formation energy by up to as much again, either way.", "At a charge of −3, it has 6 O at 2.05 to 2.09 Å, where Ti had 6 O at 1.95 Å. At a charge of 0, with one unpaired electron and 76% of the atoms' spin on two O, it has 6 O at 1.84 to 2.15 Å, where Ti had 6 O at 1.95 Å, and lies 0.3 Å off the site, and one O atom has moved 1.4 Å off its site, and two O have formed a bond of 1.35 Å. At a charge of +1, it has 5 O at 1.82 to 2.16 Å, where Ti had 6 O at 1.95 Å (of which 1 O is now 2.84 Å away), and lies 0.3 Å off the site, and 2 O atoms have moved 1.2 to 1.3 Å off their sites, and two O have formed a bond of 1.50 Å.", "The following capture's numbers are only for information, and aren't settled, since the energy of one of its two charges isn't. At a charge of 0 the defect can capture an electron from the conduction-band bottom, which frees 2.30 eV. The atoms then move, by 2.7 amu^½ Å in mass-weighted distance, and give 1.21 eV to phonons, so the emission peaks at 1.09 eV. Of that relaxation, 0.34 eV is the correction for the cell's size, mostly for the ions' polarisation beyond it. The motion and its forces are only those within the cell. By the forces that set off that motion, the phonons' mean energy is 91 meV, and so the Huang–Rhys factor is 13. That makes the band 0.78 eV wide at half its height in the cold, and 0.81 eV at 300 K. The two states' parabolas cross 0.24 eV up, which is the classical barrier to capture without light. Any error in HSE06's gap passes into these energies. This capture is at the level (0/−1), 1.03 eV above the valence-band top and 2.30 eV below the conduction-band bottom. That isn't among the levels above, since the state at a charge of −1 misses being stable by 0.28 eV where it comes nearest. In that state, it has 6 O at 1.88 to 2.09 Å, where Ti had 6 O at 1.95 Å, and one O atom has moved 1.2 Å off its site, and two O have formed a bond of 1.51 Å.", "The closed shell at a charge of −1 came out unstable beside a stable open one, from whose structure it may not have been started. So a lower form or spin of it may have been missed, and its energy and levels aren't settled.", "These numbers aren't settled, and are only for information. The charges that came out stable are +1, 0 and −3. With the Fermi level at the valence-band top, the formation energy came out at 4.45 eV at a charge of −1. Counted from the valence-band top, the runs put the level (0/−3) at 0.75 eV.", "With the Fermi level at the valence-band top, the formation energy is 5.36 eV at a charge of −2. By these runs that charge is never stable.", "O₂ is taken as no richer than at 1000 K and 1 bar, and all else is at 0 K. With the Fermi level less than 1.44 eV below the conduction-band bottom its energy is below zero, so it would form until it had pushed the Fermi level back.", "The level (+1/0) lies inside r²SCAN's own valence band, and would leave the gap if it moved with that edge to HSE06's. In such a compound of Ti, HSE06's gap may be too wide as well as too narrow, and the levels' depths err with it. The edges' error also passes into the formation energies of charged states, and of those with a shallow or localised carrier.", "The chemical potentials rest on energies at 0 K in r²SCAN, by our DFT code, of the elements, the host and any competing phases, each relaxed within its symmetry and searched for lower magnetic states in small cells. Those phases were picked from lists of known and predicted crystals by earlier calculations and learned potentials' estimates, so one may have been missed. Unmeasured cells that seem to be only the host with a little of the guest weren't counted.", "Between the charges +1 and 0 this Li's Bader charge changes by only 0.01 e, so the carriers that make that difference probably lie mostly on the host's atoms.", "Between the charges 0 and −3 this Li's Bader charge changes by only 0.01 e, so the carriers that make that difference probably lie mostly on the host's atoms."], "on HSE06": ["Our DFT code then relaxed the perfect cell and five of the defect's structures in HSE06, on the same lattice. The perfect cell's atoms hardly moved. The valence-band top is the perfect cell's highest level, moved by HSE06's step from its k-point to the true top, and the gap of 3.3 eV is HSE06's by our DFT code.", "The study in r²SCAN has these doubts. The closed shell at a charge of −1 came out unstable beside a stable open one, from whose structure it may not have been started. So a lower form or spin of it may have been missed, and its energy and levels aren't settled. The hybrid started only from its structures, so a level beside a charge of −1 isn't settled here either.", "At each structure's end our DFT code searched for a lower electronic state, with the net spin free. The atoms were held in that search, so it can miss a state that is lower only once they have moved. For the states that count it found none more than 0.03 eV lower.", "With r²SCAN, VASP also relaxed the states that are stable or nearly so in a larger supercell, of 130 atoms whose images lie 12.4 Å apart, and corrected them likewise. That changed their energies by −0.07 eV at +1, −0.08 eV at 0, −0.06 eV at −1 and +0.13 eV at −3. HSE06 wasn't run in that cell, and its energies at those charges are given the same changes. Any other charge takes the change of the nearest one that was repeated.", "As the Fermi level rises through the gap, the defect's charge seems to go from +1 to 0, then −3. (+1/0) lies 0.81 eV above the valence-band top and 2.52 eV below the conduction-band bottom. (0/−3) isn't settled, and came out 0.86 eV above the valence-band top and 2.47 eV below the conduction-band bottom. It takes more than one electron at once (negative U), and there the charge −1 lies 0.27 eV higher and −2 lies 0.54 eV higher.", "Counting from the valence-band top, the study from r²SCAN's energies, in the same gap, has (+1/0) at 0.58 eV; (0/−3) at 0.75 eV. Not all of that study's levels are settled.", "At a charge of −3, it has 6 O at 2.06 to 2.10 Å, where Ti had 6 O at 1.95 Å. At a charge of 0, with one unpaired electron and 88% of the atoms' spin on two O, it has 6 O at 1.84 to 2.16 Å, where Ti had 6 O at 1.95 Å, and lies 0.4 Å off the site, and one O atom has moved 1.5 Å off its site, and two O have formed a bond of 1.31 Å. At a charge of +1, it has 5 O at 1.81 to 2.17 Å, where Ti had 6 O at 1.95 Å (of which 1 O is now 2.90 Å away), and lies 0.4 Å off the site, and 2 O atoms have moved 1.2 to 1.4 Å off their sites, and two O have formed a bond of 1.46 Å.", "The defect's own relaxation in HSE06 gained 0.13 eV at +1, 0.16 eV at 0, 0.11 eV at −1, 0.07 eV at −2 and 0.07 eV at −3.", "The following capture's numbers are only for information, and aren't settled, since one of its two states isn't counted as stable. At a charge of 0 the defect can capture an electron from the conduction-band bottom, which frees 2.20 eV. The atoms then move, by 2.8 amu^½ Å in mass-weighted distance, and give 1.39 eV to phonons, so the emission peaks at 0.81 eV. Of that relaxation, 0.36 eV is the correction for the cell's size, mostly for the ions' polarisation beyond it. The motion and its forces are only those within the cell. By the forces that set off that motion, the phonons' mean energy is 107 meV, and so the Huang–Rhys factor is 13. That makes the band 0.91 eV wide at half its height in the cold, and 0.93 eV at 300 K. The two states' parabolas cross 0.12 eV up, which is the classical barrier to capture without light. Any error in HSE06's gap passes into these energies. This capture is at the level (0/−1), 1.13 eV above the valence-band top and 2.20 eV below the conduction-band bottom. That isn't among the levels above, since the state at a charge of −1 misses being stable by 0.27 eV where it comes nearest. In that state, it has 6 O at 1.86 to 2.12 Å, where Ti had 6 O at 1.95 Å, and one O atom has moved 1.3 Å off its site, and two O have formed a bond of 1.46 Å.", "In such a compound of Ti, HSE06's gap may be too wide as well as too narrow, and the levels' depths err with it.", "The search can miss holes that are trapped on separate anions, and the hybrid was given a further start for them only where its notes say so, on one choice of atoms. So a state with several holes may lie lower than any here, by some tenths of an eV or more, which would move or add levels on the valence band's side."], "on DD-RSH-CAM": ["Our DFT code then relaxed the perfect cell and six of the defect's structures in DD-RSH-CAM, on the same lattice. The perfect cell's atoms hardly moved. The valence-band top is the perfect cell's highest level, moved by DD-RSH-CAM's step from its k-point to the true top, and the gap of 4.3 eV is DD-RSH-CAM's by our DFT code. DD-RSH-CAM's share of exact exchange falls from 100% at short range to 18% at long range, which is the inverse of the crystal's electronic permittivity, and is half way between at 0.3 Å. Where a band edge is made of d levels whose shell isn't full, DD-RSH-CAM's gap can be far too wide: by 1 to 3 eV in the monoxides from MnO to NiO (Liu et al., 2020, J. Phys.: Condens. Matter 32, 015502). In our tests it is 0.7 eV too wide in TiO₂, whose shell is empty, and in LiCoO₂, whose cobalt has no moment, it is 6.5 eV where HSE06 gives 4.2.", "The study in r²SCAN has these doubts. The closed shell at a charge of −1 came out unstable beside a stable open one, from whose structure it may not have been started. So a lower form or spin of it may have been missed, and its energy and levels aren't settled. But for a further hole, the hybrid started only from its structures, so a level beside a charge of −1 isn't settled here either.", "At each structure's end our DFT code searched for a lower electronic state, with the net spin free. The atoms were held in that search, so it can miss a state that is lower only once they have moved. For the states that count it found none more than 0.03 eV lower.", "At a charge of +1 the defect was also relaxed from this hybrid's state at a charge of 0, with a further hole put on another O nearby, which gave no clearly lower state with that hole trapped.", "With r²SCAN, VASP also relaxed the states that are stable or nearly so in a larger supercell, of 130 atoms whose images lie 12.4 Å apart, and corrected them likewise. That changed their energies by −0.07 eV at +1, −0.08 eV at 0, −0.06 eV at −1 and +0.13 eV at −3. DD-RSH-CAM wasn't run in that cell, and its energies at those charges are given the same changes. Any other charge takes the change of the nearest one that was repeated.", "As the Fermi level rises through the gap, the defect's charge seems to go from +1 to 0, then −3. (+1/0) lies 1.33 eV above the valence-band top and 2.94 eV below the conduction-band bottom. (0/−3) isn't settled, and came out 1.42 eV above the valence-band top and 2.85 eV below the conduction-band bottom. It takes more than one electron at once (negative U), and there the charge −1 lies 0.35 eV higher and −2 lies 0.45 eV higher.", "Counting from the valence-band top, the study from r²SCAN's energies, in HSE06's gap of 3.3 eV, has (+1/0) at 0.58 eV; (0/−3) at 0.75 eV. That puts (+1/0) 2.75 eV and (0/−3) 2.58 eV below HSE06's conduction-band bottom. Not all of that study's levels are settled.", "At a charge of −3, it has 6 O at 2.08 to 2.11 Å, where Ti had 6 O at 1.95 Å. At a charge of 0, with one unpaired electron and 91% of the atoms' spin on two O, it has 6 O at 1.85 to 2.20 Å, where Ti had 6 O at 1.95 Å, and lies 0.4 Å off the site, and one O atom has moved 1.5 Å off its site, and two O have formed a bond of 1.29 Å. At a charge of +1, it has 5 O at 1.81 to 2.21 Å, where Ti had 6 O at 1.95 Å (of which 1 O is now 2.98 Å away), and lies 0.4 Å off the site, and 2 O atoms have moved 1.2 to 1.4 Å off their sites, and two O have formed a bond of 1.44 Å.", "The defect's own relaxation in DD-RSH-CAM gained 0.26 eV at +1, 0.29 eV at 0, 0.22 eV at −1, 0.18 eV at −2 and 0.17 eV at −3.", "The following capture's numbers are only for information, and aren't settled, since one of its two states isn't counted as stable. At a charge of 0 the defect can capture an electron from the conduction-band bottom, which frees 2.50 eV. The atoms then move, by 2.7 amu^½ Å in mass-weighted distance, and give 1.51 eV to phonons, so the emission peaks at 0.99 eV. Of that relaxation, 0.38 eV is the correction for the cell's size, mostly for the ions' polarisation beyond it. The motion and its forces are only those within the cell. By the forces that set off that motion, the phonons' mean energy is 114 meV, and so the Huang–Rhys factor is 13. That makes the band 0.98 eV wide at half its height in the cold, and 0.99 eV at 300 K. The two states' parabolas cross 0.16 eV up, which is the classical barrier to capture without light. Any error in DD-RSH-CAM's gap passes into these energies. This capture is at the level (0/−1), 1.77 eV above the valence-band top and 2.50 eV below the conduction-band bottom. That isn't among the levels above, since the state at a charge of −1 misses being stable by 0.35 eV where it comes nearest. In that state, it has 6 O at 1.85 to 2.15 Å, where Ti had 6 O at 1.95 Å, and one O atom has moved 1.3 Å off its site, and two O have formed a bond of 1.45 Å.", "The search can miss holes that are trapped on separate anions, and the hybrid was given a further start for them only where its notes say so, on one choice of atoms. So a state with several holes may lie lower than any here, by some tenths of an eV or more, which would move or add levels on the valence band's side."]}, "run_times": ["HSE06 single point, with a search for lower states, in our DFT code, 2 runs (60 atoms): 86 to 207 s each on 8 vCPUs (AMD EPYC).", "HSE06 relaxation, with a search for lower states, in our DFT code, 6 runs (60 atoms): 83 to 845 s each on 8 vCPUs (AMD EPYC).", "HSE06 band edges of the host in our DFT code (5 atoms): 6 s on 16 vCPUs (AMD EPYC).", "DD-RSH-CAM single point, with a search for lower states, in our DFT code, 2 runs (60 atoms): 145 to 386 s each on 8 vCPUs (AMD EPYC).", "DD-RSH-CAM relaxation, with a search for lower states, in our DFT code, 7 runs (60 atoms): 120 to 3,673 s each on 8 vCPUs (AMD EPYC, Intel Xeon).", "DD-RSH-CAM band edges of the host in our DFT code (5 atoms): 7 s on 16 vCPUs (AMD EPYC).", "HSE06 single point of a reference in our DFT code, 2 runs (1 to 2 atoms): 10 to 37 s each on 8 vCPUs (AMD EPYC).", "r²SCAN single point, with a search for lower states, in our DFT code, 4 runs (60 atoms): 43 to 235 s each on 8 vCPUs (AMD EPYC, Intel Xeon).", "r²SCAN single point of a reference in our DFT code, 2 runs (1 to 2 atoms): 3 to 6 s each on 8 vCPUs (AMD EPYC)."]}